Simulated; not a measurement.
{"formula": "RbMnScF6", "space_group": "P312", "property": "electric field gradients and quadrupole couplings", "method": {"name": "r²SCAN+U (U = 1.7 eV on Mn)", "program": "dft", "known_error": "In our tests on 74 crystals, none a known magnet or with a U, 83 quadrupole couplings lay typically 10% from the measured ones, but small ones can be far off, and in four salts with nearly degenerate d orbitals Fe's Mössbauer splittings were mostly 1.6 to 3 times too large."}, "notes": ["The gradients are for atoms at rest. Vzz is the tensor's principal value of largest size. A coupling is the size of eQVzz/h, for the isotope's tabulated quadrupole moment Q (Stone, IAEA, INDC(NDS)-0833, 2021).", "The gradients are those of the magnetic state, whose order, uneven filling of the orbitals or slight distortion can give a site a gradient or an asymmetry that the structure's symmetry forbids. Where it makes a site's atoms differ, the largest is given. An NQR line leaves out the hyperfine field of that order, which would split it.", "The remaining notes are on the crystal's structure and ground state.", "In our tests on five chlorides and bromides, the gap in r²SCAN with a U was up to 1.5 eV too narrow. We have tested no fluoride, whose gap may be several eV too narrow.", "r²SCAN+U can choose the wrong magnetic order, or give one to a crystal that really has none."], "caution": "Some of these results are doubtful; see the notes after them.", "values": {"sites": {"Rb": {"Vzz_1e21_V_per_m2": -2.1, "asymmetry": 0.0, "isotope": "87Rb", "quadrupole_coupling_size_MHz": 6.79, "highest_NQR_line_MHz": 3.4}, "Mn": {"Vzz_1e21_V_per_m2": 1.62, "asymmetry": 0.0, "isotope": "55Mn", "quadrupole_coupling_size_MHz": 12.9, "highest_NQR_line_MHz": 3.88}, "Sc": {"Vzz_1e21_V_per_m2": 0.88, "asymmetry": 0.0, "Vzz_axis": "along c", "isotope": "45Sc", "quadrupole_coupling_size_MHz": 4.66, "highest_NQR_line_MHz": 1.0}, "F": {"Vzz_1e21_V_per_m2": 2.78, "asymmetry": 0.81}}}, "structure": {"cell": {"a": 5.619, "c": 5.906}, "sites": [["Rb", "1a", 0, 0, 0], ["Mn", "1d", "1/3", "2/3", 0.5], ["Sc", "1f", "2/3", "1/3", 0.5], ["F", "6l", 0.3916, 0.0134, 0.6897]], "relaxed_in": "r²SCAN+U (U = 1.7 eV on Mn)", "starting_structure": "a calculated one from the Alexandria database"}, "ground_state": {"method": "r²SCAN+U", "program": "dft", "energy_above_hull_meV_per_atom": 40, "magnetic_order": "ferromagnetic", "kind_of_order_is_decided_in_this_method": false}, "notes_on_the_results": {"notes": ["Where the asymmetry is near 1, Vzz's sign and axis say little.", "The remaining notes are on the crystal's structure and ground state.", "The magnetic order is undecided, since the lowest states are too close to rank with confidence.", "The gap depends on the order: in r²SCAN+U and on the same k-points, another state, with opposed spins and no net moment, has a gap that is 0.15 eV wider."]}, "run_times": {"this_property": ["r²SCAN+U single point with electric field gradients (9 atoms, 392 k-points, spin-polarised): 84 s on 4 vCPUs (Intel Xeon)."]}}